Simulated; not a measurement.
{"fragment": "SiH2CH3", "formula": "SiCH5", "covered_by": "Rh*, 32 in the cell, or 20.2 a nm²", "face": "MnP-type RhSi(011)", "about": "Part of a network of reactions for the thermal atomic layer deposition of RhSi on itself. The slab was cut from the crystal at rev-vdW-DF2's lattice (a = 5.570, b = 3.107, c = 6.393 Å), and is 7.0 Å thick, with its lowest 50% of atoms held and Si outermost. In rev-vdW-DF2 it had the lowest surface energy of 38 endings of 9 low-index faces that aren't polar, each in its smallest cell, at chemical potentials midway between those of the film's equilibria with its two neighbouring solids. In rev-vdW-DF2's tests of this slab with Cl, CO and an adatom, a finer k-mesh than the energies' moved an energy of adsorption by up to 0.02 eV (1.2%), and more held layers by 0.05 eV (3.8%), where the percentages are of those energies' mean size. The film is taken to be this form of the crystal, though it may grow in another, or be amorphous.", "method": "Plane-wave PAW DFT in our DFT code. rev-vdW-DF2 made the structures and vibrations, from starts that learned potentials proposed, and r²SCAN+rVV10, optB88-vdW and RPBE are single points on those structures. optB88-vdW is close kin to rev-vdW-DF2, so their agreement shows little. RPBE has no dispersion, so it binds large fragments too weakly, to the slab and to each other. A star marks what is adsorbed. Energies are electronic, with no zero-point energy unless they say so. PET-MAD ran with D3 dispersion. The slab is Rh48Si48, with its lowest 48 atoms held, in a cell of 1.58 nm² by 27.5 Å, with a dipole correction. Its k-mesh is 2×2 shifted for structures and 2×2 shifted for energies, which are extrapolated from a Gaussian smearing of 0.2 eV. Each energy had a search for lower electronic states. rev-vdW-DF2's also tested for a magnet, and the other methods have spin only where it found one. In a bond or a structure the slab's atoms are marked (s) and the layer's (l), and z is from the slab's highest atom under the layer alone. Atoms count as bonded within 1.22 times the sum of their covalent radii plus 0.1 Å, and hollows of different stacking aren't told apart. Wavenumbers are with the slab held still, so by the reduced mass the stretch of a bond to one of its atoms is too low, by up to about half where that atom is much the lighter. The layer is held still too, so the stretch of a heavy atom's bond to one of its light atoms can be several times too low. The layer serves as the surface. Its atoms stay near their places in the lowest arrangement found in which all touch the slab, and none of the slab's moves by over about 1.8 Å. Each energy is taken against that layer alone. Whatever the equation names is added to the whole layer. Whether such a layer would form, or last at a process's temperature, isn't tested here.", "the_layer_alone_in_rev-vdW-DF2": {"copies_by_their_bonds": {"Rh to 4 Rh and 2 Si": 8, "Rh to 1 Rh and 2 Si": 8, "Rh to 1 Si": 8, "Rh to 1 Rh and 1 Si": 8}, "contacts_of_bonding_length_between_copies": {"Rh–Rh": 96}, "it_rebuilds_the_face": "It moves atoms of the slab by up to about 0.8 Å."}, "known_errors": ["Against 9 binding energies of H, O and small molecules on Ru, Rh and Ir, derived from measurements, the mean absolute error was 0.33 eV (29% of the mean size) in rev-vdW-DF2, 0.49 (43%) in r²SCAN+rVV10, 0.33 (29%) in optB88-vdW and 0.29 (25%) in RPBE. In rev-vdW-DF2, all of them were too strong. RPBE's error is mostly that of NH₃ and two alkanes, which it binds too weakly or not at all. In rev-vdW-DF2, 7 differences between them of over 0.2 eV (0.61 on average) were 25% off, and 100% had the right sign. So rev-vdW-DF2 missed our pass mark (0.2 eV and 25%, with differences under 50% off and 85% right in sign). Trends between faces are barely tested. No measured case had a halogen, a precursor or a large ligand, or was on Mo or a compound.", "That check is of clean faces. Among spectators only two values were checked, water's binding among O on Ru and CO's barrier to burning among O on Rh (with 0.44 of a layer, against the measured 0.5), and the mean absolute error was 0.18 eV (20% of the mean size) in rev-vdW-DF2, 0.33 (37%) in r²SCAN+rVV10, 0.18 (21%) in optB88-vdW and 0.27 (30%) in RPBE. These are too few for a pass.", "A lower arrangement may exist. A fragment that is no step's reactant has seldom had such a start.", "Of 161 random states and tops on covered faces, a search twice as long from another seed found one lower by over 0.1 eV for 29 (18%), by 1.12 eV at most, and only a higher one for 25. It found one for 1 of the 2 that had none.", "In 14 random cases with no spin in the narrower cells, VASP's r²SCAN+rVV10 gave the saddles' heights over their two ends within 0.008 eV of this program's on average (1.0% of their mean size), and 0.04 eV at worst."], "search": "The learned potential PET-MAD relaxed 40 starts, and then 16 changes to the lowest. Another learned potential relaxed the lowest again, with more starts. DFT relaxed 4 of the proposed structures.", "reaction": "CH4(g) + SiH4(g) → SiH2CH3* + 1.5 H2(g)", "its_energy_eV": {"covered": {"rev-vdW-DF2": -2.52, "r²SCAN+rVV10": -2.88, "optB88-vdW": -2.36, "RPBE": -1.74, "range": "1.14 eV, 48% of their mean size (0.52 eV without RPBE)", "signs": "agree"}, "clean": {"rev-vdW-DF2": -1.03, "r²SCAN+rVV10": -1.14, "optB88-vdW": -0.93, "RPBE": -0.24}}, "rise_from_the_clean_face_eV": {"rev-vdW-DF2": -1.49, "r²SCAN+rVV10": -1.74, "optB88-vdW": -1.43, "RPBE": -1.5, "range": "0.31 eV, 20% of their mean size (0.31 eV without RPBE)", "signs": "agree"}, "in_rev-vdW-DF2": {"bonded": "Si to 3 Rh; H to 1 Rh (×2)", "bonded_on_the_clean_face": "Si to 2 Rh; H to 1 Rh", "bonds_to_the_slab_Å": {"Si5–Rh(l)": [2.3, 2.36, 2.38], "H6–Rh(l)": [1.65], "H7–Rh(l)": [1.65]}, "own_bonds_Å": {"C1–H2": 1.1, "C1–H3": 1.1, "C1–H4": 1.1, "C1–Si5": 1.87, "Si5–H6": 1.85, "Si5–H7": 1.8}, "bader_charge_e": 0.6, "bader_charges_e": {"C1": -0.72, "H2": 0.03, "H3": 0.03, "H4": 0.03, "Si5": 1.81, "H6": -0.28, "H7": -0.31}, "work_function_eV": {"the_layer_alone": 5.11, "with_it": 4.88}, "wavenumbers_cm-1": "73 110 129 173 241 293 347 415 581 697 727 747 816 1218 1389 1392 1689 1725 2939 3020 3030", "structure_Å": "C1 0.00 0.00 5.18; H2 0.83 0.72 5.21; H3 0.41 -1.02 5.21; H4 -0.63 0.15 6.07; Si5 -0.98 0.26 3.61; H6 -2.48 -0.75 3.97; H7 -1.75 1.81 4.12; Rh(l) -0.35 0.00 1.41; Rh(l) -1.52 2.32 2.57; Rh(l) -2.14 -1.54 2.56"}, "run_times": ["a search for a fragment's layers with the learned potential PET-MAD (132 atoms): 3,037 s on 16 vCPUs (AMD EPYC).", "anneals by molecular dynamics, and relaxations with a learned potential, and not DFT (128 atoms): 124 s on one shared H100.", "relaxations with a learned potential, and not DFT, 2 runs (128 to 135 atoms): 2 to 20 s each on one shared H100.", "rev-vdW-DF2 relaxation of a slab in our DFT code, 9 runs (128 to 135 atoms): 103 to 694 s each on 16 vCPUs (AMD EPYC).", "rev-vdW-DF2 single point on a slab in our DFT code, with a search for lower electronic states, 4 runs (128 to 135 atoms): 83 to 653 s each on 16 vCPUs (AMD EPYC, Intel Xeon).", "a search for a fragment's poses with the learned potential PET-MAD (135 atoms): 423 s on 16 vCPUs (Intel Xeon).", "r²SCAN+rVV10 single point on a slab in our DFT code, with a search for lower electronic states, 2 runs (128 to 135 atoms): 228 to 307 s each on 16 vCPUs (AMD EPYC).", "optB88-vdW single point on a slab in our DFT code, with a search for lower electronic states, 2 runs (128 to 135 atoms): 60 to 152 s each on 16 vCPUs (AMD EPYC, Intel Xeon).", "RPBE single point on a slab in our DFT code, with a search for lower electronic states, 2 runs (128 to 135 atoms): 65 to 88 s each on 16 vCPUs (AMD EPYC, Intel Xeon).", "rev-vdW-DF2 force constants of an adsorbate by finite differences in our DFT code, 2 runs (135 atoms): 554 to 1,180 s each on 16 vCPUs (AMD EPYC, Intel Xeon)."]}